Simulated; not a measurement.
{"formula": "Ba2Eu2Cu2Ti2O11", "space_group": "P4/mmm", "property": "magnetic moments under pressure", "method": {"name": "r²SCAN, from cells of slightly less and more volume with the shape and atoms relaxed, at 0 K", "program": "dft", "known_error": "In our tests of r²SCAN on three strongly magnetic metals, the net moment's fall with pressure was within 12% of the measured one in two of them, but three times too small in YFe₂, and in 29 crystals whose d ln m/d ln V was 1 or more, another meta-GGA found no magnetic order in half, and typically differed by a factor of two in the rest."}, "notes": ["The remaining notes are on the crystal's structure and ground state.", "r²SCAN can make the volume of a compound of divalent Eu 5% too small. It also binds trivalent Eu too weakly, by about 0.6 eV for each Eu atom beyond its usual error, in our test against measurement. r²SCAN binds monovalent Cu in oxides too weakly against divalent Cu and the metal, by about 0.1 eV for each Cu atom in our test against measurement. So it makes Cu₂O unstable against CuO and Cu, though the real one is stable.", "r²SCAN can give a metal moments that are too large, or that the real one lacks, and can choose the wrong order."], "caution": "Some of these results are doubtful; see the notes after them.", "structure": {"cell": {"a": 3.893, "c": 15.688}, "sites": [["Ba", "2g", 0, 0, 0.264], ["Eu", "1a", 0, 0, 0], ["Eu", "1b", 0, 0, 0.5], ["Cu", "2h", 0.5, 0.5, 0.3928], ["Ti", "2h", 0.5, 0.5, 0.1257], ["O", "1c", 0.5, 0.5, 0], ["O", "2h", 0.5, 0.5, 0.245], ["O", "4i", 0, 0.5, 0.115], ["O", "4i", 0, 0.5, 0.4058]], "relaxed_in": "r²SCAN", "starting_structure": "a calculated one from the Materials Project"}, "values": {"log_moment_slope_with_log_volume": 0.13, "hydrostatic_bulk_modulus_GPa": 141}, "ground_state": {"method": "r²SCAN", "program": "dft", "energy_above_hull_meV_per_atom": 10, "magnetic_order": "antiferromagnetic"}, "notes_on_the_results": {"notes": ["With 2% less and more volume (steps of 0.02 in ln V), and the shape and atoms relaxed, in the same magnetic order, the pressure changes by +2.98 and −2.64 GPa, which is a bulk modulus of 141 GPa. Each 1% of volume changes a by 0.22% and c by 0.56%.", "The integral of the spin density's size, which is 0.73 μB per atom, changes by −0.27% when squeezed and by +0.26% when stretched, so d ln m/d ln V is 0.13.", "Its elastic constants didn't settle whether the structure is mechanically stable, and these results are for it with its symmetry kept.", "The remaining notes are on the crystal's structure and ground state.", "Its Eu has a moment of about 6 μB, which marks it as trivalent, or nearly so. The real trivalent ion has no moment in its ground state, since its orbital moment, which is left out here, cancels its spin. r²SCAN also puts its one empty majority-spin 4f level at or just above the Fermi level, which closes any real gap or makes it far too narrow.", "r²SCAN puts europium's filled 4f states too high, which often closes a gap. In that functional the crystal's electrons nearly fill whole bands, so the real one may well be a semiconductor."]}, "run_times": {"this_property": ["r²SCAN relaxation in a fixed cell, 5 runs (38 atoms, 196 k-points, spin-polarised): from 1.8 min (4 steps) to 3.3 min (7 steps) on 16 vCPUs (AMD EPYC), summing to 13 min."]}}